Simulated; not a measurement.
{"formula": "C14H24Cl12MnN8Nb6", "space_group": "Fm-3m", "property": "lattice thermal conductivity", "of": {"temperature_K": 600}, "method": {"name": "the phonons' Boltzmann equation with three-phonon, four-phonon and isotope scattering but none by spins, and wave-like tunnelling between branches, on forces from r²SCAN+rVV10", "program": "The DFT code, phono3py 4.13 and FourPhonon 1.3, with our own scripts for the force constants", "known_error": "In our tests near 300 K, some in PBEsol, crystals that were too anharmonic for this method or had imaginary modes came out at 0.3 to 4 times the measured value."}, "notes": ["The forces are those of the ferromagnetic state that was calculated, at 0 K. Heat that the spins carry is left out, and so is their scattering of phonons. That scattering would lower the lattice's part, above all where the spins are disordered. In our test at 300 K, MnF₂, MnO and MnTe, and NiO and Fe₂O₃ with a U, came out at 0.7 to 1.4 times their measured conductivities, but Cr₂O₃ at 3.4 times.", "An element's sites are numbered in the order in which the structure lists them.", "Wavevectors q are in the reciprocal axes of the conventional cell.", "The remaining notes are on the crystal's structure and ground state.", "Without a U, the gap in r²SCAN+rVV10 of a compound with moments on an open d shell can be several times too narrow.", "r²SCAN+rVV10 can choose the wrong magnetic order, or give one to a crystal that really has none."], "caution": "Some of these results are doubtful; see the notes after them.", "structure": {"cell": {"a": 15.365}, "sites": [["Mn", "4a", 0, 0, 0], ["Nb", "24e", 0.3654, 0, 0], ["C", "24e", 0.219, 0, 0], ["C", "32f", 0.1938, 0.1938, 0.1938], ["N", "8c", 0.25, 0.25, 0.25], ["N", "24e", 0.1435, 0, 0], ["H", "96k", 0.1533, 0.1533, 0.2355], ["Cl", "48i", 0.5, 0.1593, 0.1593]], "relaxed_in": "r²SCAN+rVV10", "starting_structure": "a measured one from the Crystallography Open Database"}, "values": {"conductivity_W_per_m_K": null}, "ground_state": {"method": "r²SCAN+rVV10", "program": "dft", "energy_above_hull_meV_per_atom": 258, "magnetic_order": "ferromagnetic", "kind_of_order_is_decided_in_this_method": false}, "notes_on_the_results": {"notes": ["The conductivity isn't settled, since the calculation gives its phonons a mean width of 42.8% of their frequencies, counting none as over 100%, which is too wide for the method, whose limit is 8%. That width may be the method's error, since the crystal has stiff bonds, with phonons up to 3171 cm⁻¹, and where such bonds swing, as in a molecular ion, this method can overstate four-phonon scattering. Without four-phonon scattering, whose calculated rates are unsure once they are so high, the mean width would be 3.9%. The fitted force constants give no imaginary phonon.", "The solution itself came to 1.92 W/(m K), as a mean over directions. That and the figures below may be far off, and count as no values. In our tests, crystals that were too anharmonic mostly came out at 0.4 to 0.9 times their measured conductivities, but CuI at 4 times. The force constants were fitted to the forces in 22 randomly displaced supercells, with Born charges found by perturbation theory with PBEsol+U, on the crystal as relaxed in that, with a U of 3.9 eV on Mn.", "The heat capacity is 2.11 MJ/(m³ K). In displacements as large as classical thermal motion's, the cubic forces are 21% of the harmonic ones. The strongest bonds set that figure, which says little of a loosely held atom. Over all the modes, most of which carry little heat, the phonons' widths are on average 42.8% of their frequencies, and would be 3.9% without four-phonon scattering. Four-phonon collisions make 53% of the scattering of those that carry the heat.", "Half of the heat is carried by phonons below 25 cm⁻¹, and nine tenths below 91, in a spectrum that reaches 3171 and whose widest gap runs from 2210 to 3065. Half is carried by free paths of over 4.3 nm, in modes that hold 0.23% of the heat capacity. Half is carried by phonons that are faster than 2.3 km/s, and half by those that live longer than 2.2 ps. These medians follow whichever modes still carry the heat, so more scattering can raise them.", "By frequency, in steps of 20 cm⁻¹ from zero, the shares of the heat are 44, 39, 6, 0, 1, 2, 1, 1, 1 and 3%, with 3% above 200. By branch, counted from the lowest at each wavevector, the first 6 carry 33, 41, 5, 3, 2 and 5%, and the other 189 together 11%.", "These are the 8 modes with the largest shares of the heat on this mesh of 125 wavevectors, each with its number of equivalent wavevectors, its frequency, speed and lifetime, and their joint share: branch 2 at q = (1/5, 1/5, 1/5), ×8, 19 cm⁻¹, 2.3 km/s, 6.4 ps, 20.2%; branch 1 at q = (1/5, 1/5, 1/5), ×8, 19 cm⁻¹, 2.3 km/s, 6.4 ps, 20.2%; branch 2 at q = (3/5, 1/5, 1/5), ×24, 29 cm⁻¹, 2.3 km/s, 2.4 ps, 15.7%; branch 1 at q = (3/5, 1/5, 1/5), ×24, 25 cm⁻¹, 1.8 km/s, 1.7 ps, 6.5%; branch 2 at q = (2/5, 2/5, 0), ×12, 31 cm⁻¹, 1.6 km/s, 1.4 ps, 2.5%; branch 6 at q = (2/5, 0, 0), ×6, 38 cm⁻¹, 3.1 km/s, 0.56 ps, 2.3%; branch 1 at q = (3/5, 3/5, 1/5), ×24, 33 cm⁻¹, 1.5 km/s, 0.81 ps, 2.0%; branch 3 at q = (1/5, 1/5, 1/5), ×8, 29 cm⁻¹, 3.6 km/s, 0.24 ps, 1.8%. The modes nearest Γ also stand for the longer waves that the mesh misses, so their shares, and those of the lowest frequencies, depend on the mesh. The four-phonon rates are sampled at random, so the lifetime and share of a mode that is scattered mostly that way can be far off.", "It would be 13% higher without four-phonon scattering, the same with one isotope of each element, and the same by relaxation times. Tunnelling between modes gives 95% of it, or 1.8 W/(m K), which is left out of the shares of the heat above. In grains of 100 nm, whose walls scatter every phonon, it is 1.92 W/(m K), or 100% as much. That includes 1.8 W/(m K) of tunnelling, which was calculated again with the walls' scattering added to the modes' widths. Of the heat in those grains, tunnelling aside, half is carried below 29 cm⁻¹ and nine tenths below 109, and the lowest three branches carry 77%. Tunnelling isn't calculated again for the mean values without four-phonon scattering and with one isotope of each element, but is held at 1.8 W/(m K).", "By the fitted force constants, the lowest optical mode at Γ is 25 cm⁻¹, with 35% of its kinetic energy on Cl, 28% on N (28% on N2), 21% on Nb and 15% on C (14% on C1); and the lowest mode of the waves that double the cell, at X, is 27 cm⁻¹, moving the atoms mostly across the wavevector, with 47% of its kinetic energy on Nb and 32% on Cl. Under 40 cm⁻¹ the fit can be off by tens of cm⁻¹, and can hide a weak instability. A mode can be low because its atoms are heavy, so these shares needn't show which atom is held most loosely.", "At 600 K its phonons are strongly damped. Heat then also shifts their frequencies, which is left out, and can change the value by a third or more. The widths and the four-phonon share may be too high, and the conductivity too low, since the crystal has stiff bonds, with phonons up to 3171 cm⁻¹, and where such bonds swing, as in a molecular ion, this method can overstate four-phonon scattering. Hydrogen's zero-point motion is large, and its effect on the force constants is left out. In our test, r²SCAN gave LiH 1.5 times its measured conductivity, and NaH 3 times a pressed pellet's.", "A separate calculation of its harmonic spectrum, by frozen waves, found no imaginary mode at its own wavevectors.", "The remaining notes are on the crystal's structure and ground state.", "The magnetic order is undecided, since the lowest states are too close to rank with confidence. The spins lie 10.9 Å or more apart and hardly couple, so they would be paramagnetic at all but the lowest temperatures."]}, "run_times": {"this_property": ["Drawing of randomly displaced supercells: 4 s on 4 vCPUs (AMD EPYC).", "r²SCAN+rVV10 single point, 26 runs (spin-polarised): from 50 s (260 atoms, 2 k-points) to 4.3 min (325 atoms, 6 k-points) on 16 vCPUs (AMD EPYC), summing to 44 min.", "PBEsol+U single point (65 atoms, 16 k-points, spin-polarised): 19 s on 4 vCPUs (AMD EPYC).", "PBEsol+U relaxation, 2 runs (65 atoms, spin-polarised): 15 s (4×4×4 k-mesh, 2 steps) and 21 s (16 k-points, 7 steps) on 16 vCPUs (AMD EPYC).", "PBEsol+U single point with band energies, 2 runs (65 atoms, 4×4×4 k-mesh, spin-polarised): 16 s (bands at 8 k-points) and 20 s (bands at 6 k-points) on 16 vCPUs (AMD EPYC).", "PBEsol+U DFPT permittivity and Born charges with their ground state (65 atoms, 3×3×3 k-mesh, further k-points of its own for the field's response, spin-polarised): 58 s on 16 vCPUs (AMD EPYC).", "phono3py and FourPhonon, phonon Boltzmann transport with three-phonon scattering and randomly sampled four-phonon processes, after a fit of force constants to given forces (65 atoms, 125 three-phonon q-points): 8.6 min on 16 vCPUs (AMD EPYC).", "Together these used 15 vCPU-hours."]}}